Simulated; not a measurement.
{"formula": "Zr3N4", "space_group": "Fd-3m", "property": "lattice thermal conductivity", "of": {"temperature_K": 600}, "method": {"name": "the phonons' Boltzmann equation with three-phonon, four-phonon and isotope scattering, and wave-like tunnelling between branches, on forces from r²SCAN", "program": "The DFT code, phono3py 4.13 and FourPhonon 1.3, with our own scripts for the force constants", "known_error": "In our test of r²SCAN near 300 K on 7 crystals with such strongly damped phonons, it was typically a factor of 1.4 from the measured value, and mostly too low."}, "notes": ["The conductivity is a mean over directions, for the perfect lattice as it is at 0 K, whether or not that survives to this temperature.", "The force constants were fitted to the forces in 44 randomly displaced supercells, with Born charges found by perturbation theory with r²SCAN.", "The strongest bonds set the cubic forces' share, which says little of a loosely held atom.", "The carriers' medians are weighted by the heat that each mode carries, and that of the free path needn't be the product of the other two. These medians follow whichever modes still carry the heat, so more scattering can raise them.", "Branches are counted from the lowest at each wavevector.", "The phonons' mesh has 729 wavevectors, and a listed mode's share of the heat is that of all its equivalent wavevectors together. The modes nearest Γ also stand for the longer waves that the mesh misses, so their shares, and those of the lowest frequencies, depend on the mesh.", "Tunnelling between branches is in the conductivity, and is left out of the shares of the heat and of the medians.", "An element's sites are numbered in the order in which the structure lists them.", "Wavevectors q are in the reciprocal axes of the conventional cell."], "caution": "Some of these results are doubtful; see the notes after them.", "structure": {"origin_choice": 2, "cell": {"a": 9.138}, "sites": [["Zr", "8a", 0.125, 0.125, 0.125], ["Zr", "16d", 0.5, 0.5, 0.5], ["N", "32e", 0.2579, 0.2579, 0.2579]], "relaxed_in": "r²SCAN", "starting_structure": "a calculated one from the Materials Project"}, "values": {"conductivity_W_per_m_K": 4.5, "isotopically_pure_conductivity_W_per_m_K": 4.5, "conductivity_in_100_nm_grains_W_per_m_K": 3.3, "frequency_below_which_heat_is_carried_in_100_nm_grains_cm-1": {"50%": 95, "90%": 298}, "percent_of_heat_by_the_lowest_three_branches_in_100_nm_grains": 56, "lattice_thermal_diffusivity_mm2_per_s": 1.6, "isochoric_heat_capacity_MJ_per_m3_K": 2.82, "heat_carriers": {"median_free_path_nm": 28, "median_speed_km_per_s": 3.9, "median_lifetime_ps": 8.2, "percent_of_heat_capacity_that_carries_half_the_heat": 0.4}, "frequency_below_which_heat_is_carried_cm-1": {"50%": 57, "90%": 223}, "percent_of_heat_by_frequency_cm-1": {"0 to 50": 26, "50 to 100": 40, "100 to 150": 16, "150 to 200": 4, "200 to 250": 4, "250 to 300": 2, "300 to 350": 1, "350 to 400": 2, "over 400": 3}, "percent_of_heat_by_branch": {"1": 21, "2": 24, "3": 25, "4": 3, "5": 1, "6": 10, "7 to 42": 16}, "modes_that_carry_the_most_heat": [{"branch": 3, "at": "q = (1/9, 1/9, 1/9)", "equivalent_wavevectors": 8, "frequency_cm-1": 56, "speed_km_per_s": 7.8, "lifetime_ps": 20, "percent_of_heat": 14.5}, {"branch": 3, "at": "q = (2/9, 0, 0)", "equivalent_wavevectors": 6, "frequency_cm-1": 59, "speed_km_per_s": 7.2, "lifetime_ps": 14, "percent_of_heat": 6.2}, {"branch": 1, "at": "q = (1/9, 1/9, 1/9)", "equivalent_wavevectors": 8, "frequency_cm-1": 26, "speed_km_per_s": 3.5, "lifetime_ps": 37, "percent_of_heat": 5.4}, {"branch": 2, "at": "q = (1/9, 1/9, 1/9)", "equivalent_wavevectors": 8, "frequency_cm-1": 26, "speed_km_per_s": 3.5, "lifetime_ps": 37, "percent_of_heat": 5.4}, {"branch": 2, "at": "q = (2/9, 2/9, 0)", "equivalent_wavevectors": 12, "frequency_cm-1": 50, "speed_km_per_s": 4.2, "lifetime_ps": 17, "percent_of_heat": 4.2}, {"branch": 2, "at": "q = (2/9, 0, 0)", "equivalent_wavevectors": 6, "frequency_cm-1": 35, "speed_km_per_s": 4.1, "lifetime_ps": 30, "percent_of_heat": 4.1}, {"branch": 1, "at": "q = (2/9, 0, 0)", "equivalent_wavevectors": 6, "frequency_cm-1": 35, "speed_km_per_s": 4.1, "lifetime_ps": 30, "percent_of_heat": 4.1}, {"branch": 1, "at": "q = (1/3, 1/9, 1/9)", "equivalent_wavevectors": 24, "frequency_cm-1": 52, "speed_km_per_s": 3.9, "lifetime_ps": 10, "percent_of_heat": 3.9}], "heat_capacity_weighted_anharmonic_linewidth_percent_of_frequency": 6.8, "cubic_forces_at_classical_thermal_displacements_percent_of_harmonic": 19, "four_phonon_percent_of_heat_carrying_phonons_scattering": 13, "tunnelling_percent_of_conductivity": 18}, "ground_state": {"method": "r²SCAN", "program": "dft", "energy_above_hull_meV_per_atom": 43, "magnetic_order": "none"}, "notes_on_the_results": {"notes": ["The conductivity would be 13% higher without four-phonon scattering, and unchanged in the relaxation-time approximation.", "Our own correction for the longest sound waves, which phono3py's mesh samples poorly, gives 15% of the conductivity.", "The grains' walls are taken to scatter every phonon. The conductivity in grains includes 0.82 W/(m K) of tunnelling, which was calculated again with the walls' scattering added to the modes' widths.", "Tunnelling isn't calculated again for the mean values without four-phonon scattering and with one isotope of each element, but is held at 0.83 W/(m K).", "By the fitted force constants, the lowest optical mode at Γ is 80 cm⁻¹, with 99% of its kinetic energy on Zr (99% on Zr2); and the lowest mode of the waves that double the cell, at L, is 77 cm⁻¹, moving the atoms mostly across the wavevector, with 99% of its kinetic energy on Zr (99% on Zr2). A mode can be low because its atoms are heavy, so these shares needn't show which atom is held most loosely.", "At 600 K its phonons are strongly damped. Heat then also shifts their frequencies, which is left out, and can change the value by a third or more.", "A separate calculation of its harmonic spectrum, by frozen waves, found no imaginary mode at its own wavevectors.", "The remaining notes are on the crystal's structure and ground state.", "The crystal lies 43 meV per atom above another structure of this formula, one from the Materials Project in space group Pnma.", "At its size, the gap in r²SCAN is typically 20 to 40% too narrow, by our tests, and can be under half the real one."]}, "run_times": {"this_property": ["Drawing of randomly displaced supercells: 1 s on 4 vCPUs (AMD EPYC).", "r²SCAN single point, 48 runs: from 6 s (42 atoms, 12 k-points) to 21 s (70 atoms, 2×2×2 k-mesh) on 16 vCPUs (AMD EPYC), summing to 10 min.", "r²SCAN DFPT permittivity and Born charges with their ground state (14 atoms, 5×5×5 k-mesh, further k-points of its own for the field's response): 14 s on 16 vCPUs (AMD EPYC).", "phono3py and FourPhonon, phonon Boltzmann transport with three-phonon scattering and randomly sampled four-phonon processes, after a fit of force constants to given forces (14 atoms, 729 three-phonon q-points): 90 s on 16 vCPUs (Intel Xeon).", "Together these used 3.1 vCPU-hours."]}}